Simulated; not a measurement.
{"formula": "CaGaTaO5", "space_group": "C2/c", "property": "elastic stiffness", "method": {"name": "r²SCAN, from the stresses under small strains with the atoms relaxed, at 0 K", "program": "dft", "known_error": "In our tests of r²SCAN on semiconductors and insulators without moments, the bulk modulus was typically 6% from the measured one (167 crystals), and the shear modulus 4%, mostly too high (57)."}, "notes": ["The values leave out spin–orbit coupling.", "The remaining notes are on the crystal's structure and ground state.", "In a wide-gap oxide of Ti, V, Nb, Ta, Mo or W, the gap in r²SCAN is typically 0 to 15% below the measured edge of absorption, by our tests."], "caution": "Some of these results are doubtful; see the notes after them.", "structure": {"cell": {"a": 6.757, "b": 9.067, "c": 7.418, "beta": 114.16}, "sites": [["Ca", "4e", 0, 0.3301, 0.25], ["Ga", "4e", 0, 0.6839, 0.25], ["Ta", "4a", 0, 0, 0], ["O", "4e", 0, 0.0715, 0.25], ["O", "8f", 0.1056, 0.2021, 0.6054], ["O", "8f", 0.1934, 0.4467, 0.9189]], "relaxed_in": "r²SCAN", "starting_structure": "a calculated one from the Alexandria database"}, "values": {"bulk_modulus_GPa": null, "shear_modulus_GPa": null, "young_modulus_GPa": null, "poisson_ratio": null, "elastically_stable": null, "elastic_constants_GPa": null, "density_g_per_cm3": 5.94}, "ground_state": {"method": "r²SCAN", "program": "dft", "energy_above_hull_meV_per_atom": 6, "magnetic_order": "none"}, "notes_on_the_results": {"notes": ["Two cells with opposite strains lie on average 0.04 meV per atom lower than they would if their stress were linear in the strain, so the stresses give no reliable elastic constants. That happens where the structure is a shallow saddle at 0 K, so that a small strain of either sign tips its atoms off their places.", "A linear fit to the stresses all the same gives, in GPa, C₁₁ = 140, C₁₂ = 77.9, C₁₃ = 62.1, C₂₂ = 261, C₂₃ = 84.8, C₃₃ = 235, C₄₄ = 32.1, C₅₅ = 94.0, C₆₆ = −12.5, C₁₅ = 46.7, C₂₅ = 9.3, C₃₅ = −16.7, C₄₆ = 37.6 (atoms relaxed under strains of about 1%, x along a and y in the plane of a and b). By those the crystal would be mechanically unstable. These numbers may be far off, and don't count as results."]}, "run_times": {"this_property": ["r²SCAN relaxation in a fixed cell for the elastic constants, 9 runs (16 atoms, 100 k-points): from 9 s (3 steps) to 30 s (7 steps) on 16 vCPUs (AMD EPYC), summing to 3.1 min."]}}